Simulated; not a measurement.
{"formula": "Ca6Mg3Ag", "space_group": "P2_1/m", "property": "plasma frequency and Fermi velocity", "method": {"name": "r²SCAN", "program": "The DFT code and BoltzTraP2 26.3.1", "known_error": "In our tests on 28 metals, its plasma frequencies missed the measured ones by 13% in the median and were mostly too high, most of all in the magnets Fe and FeSn, at 1.7 and 2.6 times the measured."}, "notes": ["BoltzTraP2 interpolated the bands from 14030 irreducible k-points. The sums over the Fermi surface are at 300 K, without spin–orbit coupling. The plasma frequency is Drude's, unscreened. All electrons are taken to have one mean free path λ, which isn't calculated. Correlations that make electrons heavier are left out."], "values": {"plasma_frequency_eV": 2.7, "rms_fermi_velocity_1e5_m_per_s": 3.16, "resistivity_times_mean_free_path_1e-16_ohm_m2": 24.4, "lowest_plasma_frequency_eV": 2.54, "highest_plasma_frequency_eV": 2.92, "resistivity_times_mean_free_path_along_best_axis_1e-16_ohm_m2": 22.5, "resistivity_times_mean_free_path_along_worst_axis_1e-16_ohm_m2": 26.4}, "structure": {"cell": {"a": 9.534, "b": 5.671, "c": 12.849, "beta": 111.46}, "sites": [["Ca", "2e", 0.0048, 0.25, 0.4151], ["Ca", "2e", 0.2624, 0.25, -0.0012], ["Ca", "2e", 0.364, 0.25, 0.3469], ["Ca", "2e", 0.3808, 0.25, 0.6475], ["Ca", "2e", 0.6462, 0.25, 0.168], ["Ca", "2e", 0.8179, 0.25, 0.8477], ["Mg", "2e", 0.0738, 0.25, 0.7256], ["Mg", "2e", 0.7389, 0.25, 0.542], ["Mg", "2e", 0.9831, 0.25, 0.1404], ["Ag", "2e", 0.5339, 0.25, 0.9077]], "relaxed_in": "r²SCAN", "starting_structure": "a calculated one from the Alexandria database"}, "ground_state": {"method": "r²SCAN", "program": "dft", "energy_above_hull_meV_per_atom": 53, "magnetic_order": "none"}, "notes_on_the_results": {"notes": ["The plasma frequency is 2.92 eV at 7° from [10−1], 2.64 along b and 2.54 at 21° from the normal to the bc plane, with a root mean square of 2.70. On their own k-mesh, these sums have 0.91 states per eV and atom at the Fermi level.", "The resistivity times λ is 22.5 × 10⁻¹⁶ Ω m² at 13° from [10−1], 24.6 along b and 26.4 at 5° from [101], with a harmonic mean of 24.4."]}, "run_times": {"this_property": ["r²SCAN single point with band energies, 30 runs (20 atoms, 72 k-points): from 15 s (bands at 39 k-points) to 4.5 min (bands at 1,079 k-points) on 16 vCPUs, summing to 60 min.", "BoltzTraP2, band interpolation and Boltzmann transport, 5 runs (20 atoms, 15 bands): from 3 s (39 irreducible k-points) to 18 s (1,844 irreducible k-points) on 4 vCPUs (AMD EPYC), summing to 36 s.", "BoltzTraP2, band interpolation and Boltzmann transport, 2 runs (20 atoms, 15 bands): 79 s (5,056 irreducible k-points) and 12 min (14,030 irreducible k-points) on 32 vCPUs.", "Together these used 23 vCPU-hours."]}}